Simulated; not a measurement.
{"material": "amorphous Zn₇₁Sn₂₉ oxide", "family": "amorphous oxide semiconductors", "design": {"base": "Zn", "second": "Sn", "second_percent": 29, "third": null, "third_percent": 0, "fourth": null, "fourth_percent": 0}, "nominal_atomic_percent": {"O": 56.33, "Sn": 12.66, "Zn": 31.0}, "method": "One cell of this glass, which learned potentials quenched from the melt and DFT then relaxed. One cell's values scatter about the glass's. Springs kept the hot anions from pairing. So fast a quench leaves more disorder than a real glass has, and the composition may really crystallise or unmix. VASP then calculated the cells in r²SCAN+rVV10 at one k-point, without spin. A cell counts as relaxed if no force is over 0.15 eV/Å. A learned potential proposes how the ions follow a strain or a field, and directions in which it slides are pinned. That can leave one cell's modulus a fifth too high. The moduli are Voigt's averages, an upper bound. Neighbours are counted within 1.32 times the cation's usual distance to its three nearest anions, and their means are over the cations. The mean bond length averages each kind of bond's median. The formation energy is from the elements' crystals and molecules, whose runs had their own cutoff and k-meshes, with no correction. The electrons' responses are plain r²SCAN's. ε∞ is from our DFT code, by perturbation theory on a 3×3×3 mesh, with the cells as VASP had relaxed them. The ions' part of κ is VASP's, with Born charges from a finite field at one k-point. The spectrum is VASP's, of independent electrons on a 3×3×3 mesh, with the empty bands raised by HSE06's shift. Tauc's line is fitted where α is 30,000 to 200,000 per cm, and no gap is given where it ends well below the cells' lowest transitions. The index is at 633 nm, from our DFT code's ε∞, with that spectrum's dispersion.", "check_against_measurements": {"summary": "Against measurements on dense films and bulk glasses of oxides and oxynitrides, this method's mean error, and its root-mean-square error in a change, were: density 1% low and 5% (45 cases); Young's modulus 18% low and 21% (29 cases); index 1% high and 3% (34 cases); dielectric constant κ 3% low and 37% (76 cases); Tauc gap 13% low and 23% (31 cases, and 1 with no value). Over amorphous materials of all sorts, they were 1% high and 2% for 50 bond lengths, and 1% high and 13% for 53 coordination numbers. No formation energy or thermal conductivity was compared. Those cases had ε∞ from VASP's finite field at one k-point, so the index and κ with our DFT code's ε∞ haven't been compared with measurements.", "properties": {"density": {"bar": "met", "least_change_taken_as_resolved": "12%"}, "Young's modulus": {"bar": "missed, with an error in a change of 21% (23% among films), against a bar of 11% and 64% for predicting no change", "least_change_taken_as_resolved": "26%"}, "refractive index": {"bar": "missed, with an error in a change of 4.1% among films, against a bar of 3.5% and 19% for predicting no change", "least_change_taken_as_resolved": "7%"}, "dielectric constant κ": {"bar": "missed, with an error in a change of 37% (45% among films), against a bar of 15% and 90% for predicting no change", "least_change_taken_as_resolved": "57%"}, "mean bond length": {"bar": "missed, with an error in a change of 2.7% among films, against a bar of 2% and 22% for predicting no change", "least_change_taken_as_resolved": "4%"}, "mean coordination number": {"bar": "missed, with an error in a change of 13% (15% among films), against a bar of 10% and 69% for predicting no change", "least_change_taken_as_resolved": "17%"}}}, "atoms_in_the_cell": {"O": 58, "Sn": 13, "Zn": 32}, "density_g_per_cm3": 6.128, "youngs_modulus_gpa": 103.437, "mean_coordination": 4.778, "mean_bond_length_angstrom": 2.026, "formation_energy_ev_per_atom": -1.639, "static_dielectric_constant": 15.788, "refractive_index": 2.139, "bulk_modulus_gpa": 99.087, "shear_modulus_gpa": 39.003, "electronic_dielectric_constant": 4.331, "hse06_gap_between_levels_at_gamma_ev": 2.431, "failures": [], "structure_from_the_learned_potential": {"cubic_cell_side_angstrom": 10.756, "positions_angstrom": {"O": [[9.201, 8.924, 3.795], [8.123, 6.238, 3.854], [3.054, 10.217, 4.618], [10.534, 7.572, 5.436], [1.334, 5.944, 9.408], [8.074, 6.077, 6.625], [10.398, 3.336, 4.069], [2.988, 9.133, 8.608], [8.986, 4.84, 1.604], [0.914, 2.873, 6.577], [0.532, 5.524, 6.728], [7.356, 0.303, 8.225], [0.745, 3.261, 9.542], [4.259, 8.621, 2.244], [4.472, 1.453, 9.193], [8.571, 8.991, 6.852], [6.483, 4.838, 9.602], [2.514, 2.479, 3.018], [0.657, 10.322, 2.457], [7.853, 8.036, 9.46], [0.162, 2.327, 1.275], [1.6, 7.908, 3.556], [3.345, 3.397, 0.456], [4.973, 0.541, 6.238], [10.655, 8.392, 9.04], [3.382, 4.058, 7.96], [1.129, 9.608, 6.379], [1.4, 5.187, 1.718], [5.496, 0.753, 3.146], [7.008, 3.546, 4.075], [10.741, 0.617, 4.831], [8.51, 2.495, 9.937], [8.5, 1.321, 2.651], [7.697, 0.558, 5.162], [5.422, 9.236, 10.504], [6.089, 3.142, 7.379], [6.749, 6.59, 1.484], [8.995, 5.383, 9.46], [10.014, 7.562, 1.042], [9.469, 10.648, 10.598], [5.258, 9.134, 7.422], [4.526, 5.531, 2.65], [3.922, 6.451, 10.318], [5.508, 6.599, 7.962], [2.317, 4.987, 4.542], [3.682, 2.76, 5.435], [1.694, 8.394, 0.576], [6.204, 1.047, 0.444], [6.422, 3.65, 1.357], [1.402, 0.7, 10.409], [6.564, 8.534, 5.112], [7.214, 9.63, 1.788], [10.123, 0.755, 8.155], [3.467, 0.335, 1.105], [2.605, 0.817, 7.396], [5.67, 5.566, 5.151], [8.633, 3.185, 6.447], [3.372, 7.717, 5.815]], "Sn": [[7.46, 6.332, 8.502], [0.371, 9.377, 4.325], [6.462, 5.24, 3.113], [0.673, 0.868, 6.703], [1.369, 4.35, 8.062], [10.402, 1.665, 9.971], [5.287, 10.287, 1.572], [7.939, 4.229, 0.072], [4.321, 2.216, 7.286], [3.378, 9.711, 6.605], [8.428, 7.644, 5.277], [6.771, 10.154, 6.46], [2.17, 1.904, 1.129]], "Zn": [[2.443, 5.147, 0.043], [5.903, 0.076, 9.429], [3.559, 8.369, 3.995], [4.055, 4.653, 5.225], [10.683, 8.178, 7.216], [8.559, 2.246, 4.708], [1.026, 7.058, 1.876], [6.983, 4.299, 6.032], [1.539, 6.578, 5.265], [8.046, 0.59, 0.882], [10.707, 9.418, 0.68], [7.849, 10.3, 3.542], [7.798, 2.223, 7.946], [4.728, 6.903, 1.252], [10.593, 4.09, 2.273], [10.094, 4.264, 5.886], [4.68, 8.075, 9.085], [1.613, 3.124, 4.707], [4.655, 5.128, 8.978], [7.154, 8.236, 0.439], [2.957, 4.45, 2.697], [6.66, 2.206, 2.7], [5.329, 7.289, 6.115], [1.849, 7.865, 9.486], [10.45, 1.316, 2.953], [4.08, 1.132, 4.372], [8.747, 6.79, 2.15], [8.946, 9.69, 8.767], [2.924, 0.187, 9.389], [5.103, 2.649, 0.111], [10.206, 6.732, 10.007], [2.434, 9.594, 1.85]]}}, "structure_relaxed_by_dft": {"cubic_cell_side_angstrom": 10.733, "positions_angstrom": {"O": [[9.199, 8.916, 3.773], [8.1, 6.224, 3.848], [3.015, 10.186, 4.6], [10.513, 7.547, 5.403], [1.333, 5.92, 9.391], [8.078, 6.063, 6.598], [10.349, 3.363, 4.085], [2.993, 9.102, 8.58], [8.97, 4.844, 1.6], [0.895, 2.872, 6.575], [0.529, 5.544, 6.733], [7.343, 0.305, 8.201], [0.753, 3.238, 9.524], [4.264, 8.601, 2.239], [4.452, 1.449, 9.178], [8.559, 8.976, 6.826], [6.469, 4.817, 9.589], [2.51, 2.441, 3.032], [0.666, 10.304, 2.439], [7.837, 8.016, 9.424], [0.158, 2.326, 1.278], [1.615, 7.892, 3.535], [3.335, 3.385, 0.47], [4.953, 0.529, 6.212], [10.634, 8.365, 9.021], [3.372, 4.057, 7.917], [1.11, 9.584, 6.367], [1.407, 5.162, 1.723], [5.462, 0.755, 3.138], [6.989, 3.545, 4.081], [10.726, 0.631, 4.815], [8.491, 2.48, 9.934], [8.486, 1.329, 2.64], [7.69, 0.579, 5.145], [5.41, 9.215, 10.476], [6.057, 3.137, 7.379], [6.737, 6.58, 1.478], [8.987, 5.354, 9.435], [9.996, 7.549, 1.044], [9.444, 10.616, 10.569], [5.262, 9.101, 7.391], [4.505, 5.533, 2.632], [3.917, 6.433, 10.274], [5.516, 6.574, 7.938], [2.309, 4.97, 4.542], [3.655, 2.75, 5.43], [1.704, 8.362, 0.566], [6.191, 1.048, 0.434], [6.407, 3.645, 1.377], [1.387, 0.679, 10.393], [6.559, 8.54, 5.069], [7.201, 9.612, 1.783], [10.086, 0.757, 8.137], [3.459, 0.324, 1.081], [2.591, 0.81, 7.381], [5.645, 5.567, 5.139], [8.611, 3.197, 6.463], [3.362, 7.695, 5.808]], "Sn": [[7.461, 6.304, 8.478], [0.394, 9.364, 4.309], [6.437, 5.233, 3.109], [0.665, 0.869, 6.694], [1.36, 4.336, 8.042], [10.379, 1.653, 9.956], [5.279, 10.268, 1.563], [7.921, 4.216, 0.082], [4.3, 2.197, 7.27], [3.37, 9.691, 6.589], [8.419, 7.637, 5.251], [6.759, 10.149, 6.435], [2.162, 1.889, 1.132]], "Zn": [[2.443, 5.123, 0.043], [5.89, 0.079, 9.4], [3.569, 8.33, 3.983], [4.03, 4.647, 5.284], [10.654, 8.15, 7.194], [8.572, 2.262, 4.708], [1.031, 7.031, 1.868], [6.947, 4.278, 6.021], [1.542, 6.567, 5.245], [8.031, 0.605, 0.872], [10.691, 9.394, 0.67], [7.837, 10.279, 3.529], [7.785, 2.23, 7.951], [4.715, 6.895, 1.231], [10.564, 4.089, 2.278], [10.034, 4.323, 5.888], [4.688, 8.046, 9.064], [1.582, 3.124, 4.708], [4.653, 5.099, 8.94], [7.149, 8.226, 0.428], [2.962, 4.429, 2.709], [6.648, 2.198, 2.722], [5.333, 7.287, 6.102], [1.857, 7.836, 9.453], [10.431, 1.307, 2.944], [4.013, 1.144, 4.326], [8.725, 6.797, 2.152], [8.935, 9.68, 8.745], [2.922, 0.163, 9.393], [5.098, 2.652, 0.119], [10.197, 6.702, 10.0], [2.439, 9.554, 1.849]]}}, "run_times": ["r²SCAN response to a field in our DFT code, 4 runs (101 to 103 atoms): 29 to 37 s each on one H100."]}